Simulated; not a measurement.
{"formula": "Sr2Mg2Cu", "space_group": "C2/c", "property": "electric field gradients and quadrupole couplings", "method": {"name": "r²SCAN", "program": "dft", "known_error": "In our tests on 74 crystals, 83 quadrupole couplings of various elements lay typically 10% from the measured ones, and within 25% four times in five, though small ones can be far off."}, "notes": ["The gradients are for atoms at rest. Vzz is the tensor's principal value of largest size. A coupling is the size of eQVzz/h, for the isotope's tabulated quadrupole moment Q (Stone, IAEA, INDC(NDS)-0833, 2021)."], "caution": "Some of these results are doubtful; see the notes after them.", "structure": {"cell": {"a": 12.15, "b": 6.908, "c": 7.659, "beta": 108.24}, "sites": [["Sr", "8f", 0.156, 0.085, 0.1363], ["Mg", "8f", 0.0941, 0.3982, 0.4622], ["Cu", "4e", 0, 0.7072, 0.25]], "relaxed_in": "r²SCAN", "starting_structure": "a calculated one from the Alexandria database"}, "values": {"sites": {"Sr": {"Vzz_1e21_V_per_m2": 1.28, "asymmetry": 0.83, "isotope": "87Sr", "quadrupole_coupling_size_MHz": 9.44, "highest_NQR_line_MHz": 1.48}, "Mg": {"Vzz_1e21_V_per_m2": 0.63, "asymmetry": 0.41, "isotope": "25Mg", "quadrupole_coupling_size_MHz": 3.04, "highest_NQR_line_MHz": 0.885}, "Cu": {"Vzz_1e21_V_per_m2": -1.17, "asymmetry": 0.17, "Vzz_axis": "at 88° to its shortest bond (to Mg)", "isotope": "63Cu", "quadrupole_coupling_size_MHz": 6.24, "highest_NQR_line_MHz": 3.13}}}, "ground_state": {"method": "r²SCAN", "program": "dft", "energy_above_hull_meV_per_atom": 102, "magnetic_order": "none"}, "notes_on_the_results": {"notes": ["At Cu, a coarser mesh of k-points changes the gradient by 6%.", "By Löwdin's projections, Cu's d orbitals hold 9.83 electrons, and dxy + dx²−y² − (dxz + dyz)/2 − dz² is 0.00, with z along the axis of Vzz. These counts move charge from anions to cations, so they compare only between sites with like neighbours, and to about 0.03 electron. A positive imbalance makes Vzz more positive, but uneven p orbitals, which aren't counted, often outweigh it.", "At Sr and Mg, a coarser mesh of k-points may change the gradient by up to a quarter, or by 0.04 × 10²¹ V/m² where it is small.", "Where the asymmetry is near 1, Vzz's sign and axis say little."]}, "run_times": {"this_property": ["r²SCAN single point with electric field gradients, 2 runs (10 atoms): 29 s (648 k-points) and 38 s (1,296 k-points) on 16 vCPUs.", "r²SCAN single point (10 atoms, 288 k-points): 19 s on 16 vCPUs (Intel Xeon).", "Together these used 23 vCPU-minutes."]}}